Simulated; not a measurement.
{"material": "amorphous SiO₂/largely crystalline HfO₂ with an oxide layer of 50% Dy and 50% Ga", "family": "dipole layers between amorphous silica and largely crystalline hafnia", "design": {"dopant": "Ga", "codopant": "Dy", "share": 50}, "added_cations_1e14_per_cm2": {"Dy": 3.63, "Ga": 3.63}, "method": "Learned potentials made this structure. NEP89 quenched the two films, and PET-MAD relaxed them, and then, with every mass set to 25 u, melted the middle of the stack at 5000 K, held it at 3200 K for 4.5 ps, cooled it to 1400 K in 9 ps and then to 100 K, and relaxed it. r²SCAN in our DFT code at 500 eV (PAW, Γ point, dipole correction) then relaxed it for up to 12 steps, towards 0.12 eV/Å. Atoms tagged 0 stayed where the potentials put them, and those tagged 2 moved as one body. The undoped stacks' and crystalline oxides' values were calculated beforehand in our DFT code, with the same PAW files. A threshold shift is the vacuum step of a blank, which is the same stack with a layer of HfO₂, less this stack's. The learned potential is poor for open 4f shells, so it melted Y in place of Dy, and only the DFT relaxation tells the two apart. There Dy is trivalent, with its 4f electrons held in the core, so their levels are left out of the gap.", "check_against_measurements": "This method missed its check: for six elements, differences between mean shifts were 0.32 V off, where 0.25 was allowed and predicting no change gives 0.44. That supports a large change's direction, and not its size. The other quantities are unchecked. Measured with Dy alone, in other stacks: about −0.25 V from a 1 nm cap, of which an unknown share reached the interface (Van Elshocht et al., Journal of Vacuum Science and Technology B 27, 209, 2009). No measured shift was compared for Ga.", "limits": "There is no silicon channel, gate metal or fixed charge, and the layer was put at the interface by hand. The potentials have no explicit long-range electrostatics. PET-MAD's energies favour large dipoles more than r²SCAN's do, so it probably exaggerates differences between layers. The slab's free faces can set its gap. The melt's height is fixed by an assumed volume for each oxide, which the added thickness mostly repeats.", "note": "This is one small glass. Its step scatters from glass to glass by 0.6 to 1.2 V, depending on the layer, so only the mean of many is a prediction. A state's shares are as our DFT code divides it among the atoms, and another division would give other shares.", "caution": "Some of these results are doubtful; see the notes after them.", "zero_of_the_shifts": "The blank only adds HfO₂ to HfO₂, which should shift nothing, yet its vacuum step lies 0.26 ± 0.05 V from that of the stack with no layer, for an unknown cause. So the zero of these shifts is unsure by about that much, and those from the blank were mostly more negative than the measured ones. This layer's mean shift is negative from the blank and positive from the stack with no layer, so the calculation doesn't show which way it moves a threshold.", "threshold_shift_of_all_cells_V": {"mean": -0.204, "standard_error": 0.069, "cells": 127, "mean_from_the_stack_with_no_layer": 0.061}, "r2SCAN": {"vacuum_step_hafnia_less_silica_eV": -1.462, "slab_gap_eV": 3.918, "highest_filled_state_shares": {"Si": 0.01, "O": 0.95, "Hf": 0.01, "Ga": 0.02, "Dy": 0.02}, "lowest_empty_state_shares": {"Si": 0.0, "O": 0.4, "Hf": 0.6, "Ga": 0.0, "Dy": 0.0}, "threshold_shift_V": -0.321, "largest_force_left_eV_per_angstrom": 0.072, "dopants": {"Dy": {"effective_coordination_number": 5.6, "oxygen_bond_angstrom": 2.298, "share_of_its_oxygens_on_Si": 0.43, "share_of_its_oxygens_on_Hf": 0.52}, "Ga": {"effective_coordination_number": 3.83, "oxygen_bond_angstrom": 1.858, "share_of_its_oxygens_on_Si": 0.56, "share_of_its_oxygens_on_Hf": 0.31}}, "Si_O_Si_bridges": 41, "oxygens_on_one_Si": 14, "O_O_bonds": 0}, "structure_from_the_learned_potentials": {"cell_angstrom": [10.5, 10.5, 29.0], "elements": "Si Si Si O O Si O Si O O O O O Si O Si O Si O O O Si O O Si O O O O O Si Si Si O Si Si O Si O O O O Si O Si O O O O O Si Si O O O Si Si O O O Si O O Si O O O O O O O O O O Hf O Hf Hf Hf O O Hf O O O O O O Hf Hf O Hf Hf O O Hf Hf O O Hf Hf Hf O O O Hf O Hf O Hf Hf O O O O O Hf O O Hf O O O O O O O O O O Hf O O O O O Hf O O Hf O O O Hf O Ga O O Ga O O Dy O O O Ga Dy O Ga Dy O O O Dy", "tags": "01111111100001010101110111110010001100111110011111000000000100001001011121112222112112211221212212122121211122121112112211112121121122212122222111111111111111111111", "positions_angstrom": [[6.223, 4.49, 6.614], [6.296, 4.216, 9.752], [9.846, 1.678, 10.382], [5.132, 3.511, 10.595], [8.779, 9.451, 12.598], [1.826, 5.361, 10.498], [0.904, 5.13, 9.198], [0.376, 7.012, 12.555], [0.998, 5.686, 11.878], [4.187, 0.811, 5.963], [7.568, 8.087, 6.065], [6.368, 3.982, 8.142], [7.666, 4.291, 5.866], [4.167, 8.767, 11.906], [9.73, 7.758, 7.546], [7.549, 2.281, 11.549], [4.166, 2.169, 8.157], [8.089, 2.94, 14.44], [9.373, 4.705, 7.8], [9.066, 1.757, 11.818], [4.019, 1.259, 10.37], [1.597, 0.411, 14.952], [4.89, 8.663, 6.418], [6.534, 8.967, 18.497], [8.12, 7.937, 12.476], [6.204, 5.785, 10.032], [7.627, 7.747, 10.949], [6.97, 0.859, 10.818], [3.679, 10.112, 8.257], [10.27, 10.38, 7.274], [7.575, 0.341, 9.306], [9.988, 9.17, 8.287], [6.169, 7.696, 6.874], [6.127, 0.39, 8.438], [6.332, 7.381, 10.039], [3.789, 2.758, 11.087], [9.416, 6.224, 5.516], [9.2, 7.764, 6.011], [0.358, 0.476, 10.646], [3.679, 7.694, 12.985], [2.966, 10.058, 14.56], [0.596, 8.318, 11.512], [1.761, 8.412, 10.232], [8.571, 9.499, 8.964], [10.389, 3.931, 8.813], [5.12, 8.125, 10.755], [8.763, 1.456, 9.148], [10.258, 3.216, 10.228], [2.372, 6.891, 10.103], [6.968, 7.998, 13.614], [9.216, 4.729, 6.17], [3.746, 9.859, 6.636], [6.428, 7.874, 8.497], [5.076, 3.48, 6.008], [2.205, 9.547, 6.096], [0.645, 10.102, 5.94], [0.906, 2.618, 6.271], [0.977, 9.071, 8.908], [0.717, 1.18, 5.468], [7.571, 3.524, 10.502], [3.995, 2.358, 6.537], [5.842, 6.102, 6.575], [2.51, 2.918, 6.145], [4.596, 0.791, 8.92], [2.699, 3.994, 10.743], [0.59, 2.769, 7.891], [10.373, 3.712, 5.594], [2.887, 9.301, 10.968], [10.183, 8.895, 5.245], [9.26, 6.804, 12.724], [7.063, 2.677, 13.04], [4.954, 10.034, 12.611], [9.712, 4.552, 21.933], [1.065, 8.285, 19.637], [5.751, 2.223, 16.413], [1.248, 2.808, 19.356], [0.963, 0.417, 22.226], [6.212, 8.325, 23.323], [2.708, 3.079, 23.325], [6.212, 9.799, 21.933], [7.591, 9.403, 15.839], [9.796, 1.803, 19.586], [6.212, 1.827, 21.74], [0.916, 0.468, 20.106], [8.012, 6.392, 15.95], [4.46, 1.782, 23.698], [0.962, 1.787, 23.698], [4.463, 5.881, 20.106], [6.075, 1.632, 19.42], [9.712, 3.081, 23.325], [2.713, 9.802, 21.939], [9.821, 7.132, 19.547], [6.209, 3.077, 23.324], [2.248, 1.895, 15.214], [0.962, 7.035, 23.698], [9.715, 8.33, 23.327], [4.362, 9.351, 17.697], [2.712, 1.829, 21.74], [5.917, 6.029, 18.018], [4.462, 0.415, 22.224], [4.46, 5.664, 22.218], [8.082, 10.046, 17.627], [6.215, 7.075, 21.736], [2.297, 5.392, 15.068], [7.958, 1.782, 23.696], [0.899, 9.706, 18.1], [9.941, 5.994, 17.83], [2.78, 1.495, 19.664], [7.963, 7.032, 23.692], [0.961, 5.668, 22.222], [6.084, 7.261, 19.586], [0.958, 4.229, 23.751], [9.879, 0.631, 17.994], [4.175, 2.961, 19.596], [2.589, 8.154, 17.491], [4.46, 4.223, 23.746], [0.708, 4.465, 18.419], [0.888, 5.804, 20.088], [9.718, 1.831, 21.741], [2.713, 8.328, 23.325], [2.631, 5.399, 18.236], [8.362, 1.402, 14.805], [7.942, 0.845, 20.053], [6.262, 3.432, 18.371], [7.96, 4.225, 23.747], [9.431, 8.664, 18.342], [9.714, 9.802, 21.938], [7.941, 6.318, 19.899], [0.76, 3.938, 16.539], [6.211, 4.549, 21.933], [2.654, 7.084, 19.433], [7.286, 1.359, 17.613], [4.463, 7.03, 23.692], [2.711, 7.079, 21.738], [9.723, 7.081, 21.739], [4.542, 0.492, 20.187], [7.961, 5.664, 22.22], [4.287, 8.318, 19.435], [2.709, 4.551, 21.936], [7.962, 0.414, 22.225], [4.464, 9.472, 23.75], [7.96, 9.474, 23.75], [0.964, 9.477, 23.755], [4.497, 4.546, 18.439], [0.908, 10.037, 16.125], [2.432, 3.67, 15.675], [4.127, 3.538, 16.632], [2.676, 0.131, 18.196], [3.992, 0.82, 13.601], [0.678, 0.448, 13.63], [5.043, 8.188, 16.072], [7.819, 4.907, 17.585], [0.825, 7.317, 14.063], [7.132, 3.543, 15.678], [5.382, 1.151, 14.811], [6.822, 7.695, 15.533], [7.087, 10.436, 13.919], [9.268, 4.007, 14.272], [10.455, 10.163, 12.241], [2.968, 7.535, 14.968], [9.311, 3.587, 18.836], [4.987, 0.828, 17.726], [3.634, 2.342, 12.634], [10.298, 5.573, 15.264]]}, "structure_after_r2SCAN": {"cell_angstrom": [10.5, 10.5, 29.0], "elements": "Si Si Si O O Si O Si O O O O O Si O Si O Si O O O Si O O Si O O O O O Si Si Si O Si Si O Si O O O O Si O Si O O O O O Si Si O O O Si Si O O O Si O O Si O O O O O O O O O O Hf O Hf Hf Hf O O Hf O O O O O O Hf Hf O Hf Hf O O Hf Hf O O Hf Hf Hf O O O Hf O Hf O Hf Hf O O O O O Hf O O Hf O O O O O O O O O O Hf O O O O O Hf O O Hf O O O Hf O Ga O O Ga O O Dy O O O Ga Dy O Ga Dy O O O Dy", "tags": "01111111100001010101110111110010001100111110011111000000000100001001011121112222112112211221212212122121211122121112112211112121121122212122222111111111111111111111", "positions_angstrom": [[6.223, 4.49, 6.614], [6.234, 4.193, 9.742], [9.777, 1.69, 10.359], [5.156, 3.363, 10.602], [8.654, 9.307, 12.449], [1.849, 5.342, 10.453], [0.922, 5.117, 9.161], [0.292, 6.93, 12.464], [0.979, 5.633, 11.809], [4.187, 0.811, 5.963], [7.568, 8.087, 6.065], [6.368, 3.982, 8.142], [7.666, 4.291, 5.866], [4.086, 8.668, 11.84], [9.73, 7.758, 7.546], [7.459, 2.287, 11.475], [4.166, 2.169, 8.157], [7.881, 2.839, 14.306], [9.373, 4.705, 7.8], [8.975, 1.773, 11.779], [3.96, 1.211, 10.355], [1.398, 0.218, 14.775], [4.89, 8.663, 6.418], [6.206, 8.742, 18.24], [8.023, 7.783, 12.352], [5.925, 5.74, 9.999], [7.59, 7.543, 10.825], [6.927, 0.827, 10.788], [3.679, 10.112, 8.257], [10.27, 10.38, 7.274], [7.562, 0.329, 9.286], [9.988, 9.17, 8.287], [6.169, 7.696, 6.874], [6.127, 0.39, 8.438], [6.232, 7.311, 9.987], [3.748, 2.709, 11.064], [9.416, 6.224, 5.516], [9.2, 7.764, 6.011], [0.234, 0.438, 10.554], [3.613, 7.532, 12.849], [2.779, 9.895, 14.378], [0.504, 8.224, 11.411], [1.727, 8.364, 10.197], [8.571, 9.499, 8.964], [10.389, 3.931, 8.813], [5.066, 8.147, 10.661], [8.695, 1.493, 9.116], [10.252, 3.211, 10.223], [2.382, 6.87, 10.058], [6.81, 7.848, 13.406], [9.216, 4.729, 6.17], [3.746, 9.859, 6.636], [6.428, 7.874, 8.497], [5.076, 3.48, 6.008], [2.205, 9.547, 6.096], [0.645, 10.102, 5.94], [0.906, 2.618, 6.271], [0.977, 9.071, 8.908], [0.717, 1.18, 5.468], [7.553, 3.576, 10.477], [3.995, 2.358, 6.537], [5.842, 6.102, 6.575], [2.51, 2.918, 6.145], [4.596, 0.791, 8.92], [2.741, 3.993, 10.681], [0.59, 2.769, 7.891], [10.373, 3.712, 5.594], [2.798, 9.27, 10.971], [10.183, 8.895, 5.245], [9.182, 6.671, 12.632], [6.87, 2.639, 12.926], [4.853, 9.938, 12.527], [9.384, 4.242, 21.605], [0.761, 8.002, 19.316], [5.509, 2.049, 16.184], [0.927, 2.514, 18.99], [0.635, 0.108, 21.898], [5.884, 8.016, 22.995], [2.38, 2.769, 22.997], [5.884, 9.49, 21.606], [7.338, 9.254, 15.603], [9.477, 1.561, 19.265], [5.883, 1.517, 21.412], [0.589, 0.188, 19.78], [7.762, 6.251, 15.727], [4.132, 1.473, 23.37], [0.633, 1.478, 23.37], [4.155, 5.614, 19.799], [5.76, 1.399, 19.148], [9.383, 2.771, 22.997], [2.385, 9.492, 21.611], [9.515, 6.869, 19.239], [5.88, 2.768, 22.997], [2.025, 1.689, 15.123], [0.634, 6.726, 23.371], [9.386, 8.02, 22.999], [4.092, 9.144, 17.478], [2.384, 1.52, 21.412], [5.588, 5.801, 17.705], [4.133, 0.106, 21.897], [4.131, 5.354, 21.89], [7.769, 9.841, 17.417], [5.886, 6.766, 21.408], [2.134, 5.22, 14.812], [7.629, 1.473, 23.368], [0.577, 9.464, 17.831], [9.668, 5.77, 17.509], [2.471, 1.234, 19.345], [7.634, 6.723, 23.364], [0.633, 5.359, 21.894], [5.765, 7.003, 19.281], [0.629, 3.92, 23.424], [9.576, 0.397, 17.68], [3.846, 2.696, 19.297], [2.363, 7.874, 17.212], [4.132, 3.914, 23.418], [0.407, 4.204, 18.105], [0.564, 5.522, 19.776], [9.389, 1.522, 21.414], [2.384, 8.018, 22.997], [2.325, 5.123, 17.95], [8.16, 1.298, 14.642], [7.637, 0.525, 19.741], [5.974, 3.225, 18.171], [7.632, 3.915, 23.42], [9.103, 8.434, 18.096], [9.386, 9.492, 21.61], [7.626, 6.036, 19.556], [0.496, 3.788, 16.208], [5.882, 4.24, 21.605], [2.358, 6.819, 19.109], [6.997, 1.163, 17.392], [4.135, 6.721, 23.364], [2.382, 6.769, 21.41], [9.394, 6.772, 21.411], [4.222, 0.204, 19.86], [7.632, 5.354, 21.893], [3.982, 8.054, 19.188], [2.38, 4.242, 21.608], [7.633, 0.104, 21.897], [4.136, 9.163, 23.422], [7.632, 9.164, 23.423], [0.636, 9.168, 23.427], [4.2, 4.297, 18.154], [0.66, 9.783, 15.867], [2.186, 3.5, 15.379], [3.889, 3.347, 16.344], [2.375, -0.149, 17.909], [3.797, 0.683, 13.461], [0.522, 0.36, 13.44], [4.814, 8.014, 15.851], [7.522, 4.717, 17.338], [0.684, 7.258, 13.973], [6.902, 3.408, 15.533], [5.224, 0.996, 14.596], [6.576, 7.547, 15.297], [6.933, 10.326, 13.689], [9.025, 3.93, 14.115], [10.31, 10.034, 12.084], [2.801, 7.315, 14.808], [9.012, 3.359, 18.544], [4.687, 0.636, 17.445], [3.485, 2.277, 12.591], [10.02, 5.514, 15.091]]}, "notes_on_the_results": {"known_limit": "Where our DFT code holds a lanthanide's 4f shell in the core, it uses pslibrary's PAW files with an added f projector. That projector was set by agreement with VASP, so a repeat in VASP isn't wholly independent. "}, "run_times": ["melt and quench of 2 cells with the learned potential PET-MAD, 64 runs (164 atoms): 2,379 to 7,115 s each on 4 vCPUs (AMD EPYC, Intel Xeon).", "r²SCAN relaxation in our DFT code, 128 runs (164 atoms): 133 to 1,207 s each on 16 vCPUs (AMD EPYC, Intel Xeon).", "HSE06 single point in our DFT code, 4 runs (164 atoms): 446 to 975 s each on 16 vCPUs (AMD EPYC, Intel Xeon)."]}